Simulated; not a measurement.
{"formula": "IrBiAs", "space_group": "P2_1/c", "property": "Seebeck coefficient against doping and temperature", "of": {"carriers": "holes"}, "method": {"name": "Boltzmann equation at a constant relaxation time, on r²SCAN's bands with spin–orbit coupling", "program": "The DFT code and BoltzTraP2 26.3.1", "known_error": "In our tests on 18 doped crystals with gaps under 1 eV in r²SCAN, it missed 76 measured coefficients by 24 μV/K in the median, and nine in ten by under 100."}, "notes": ["BoltzTraP2 interpolated the bands from 566 k-points that symmetry leaves distinct, and misses further points near the edges by about 4 meV.", "Each mass is that of one parabolic band with as many holes and the same conductivity or Seebeck coefficient. Those are of the holes alone, and count the undoped crystal's own among them.", "The values without an axis are for grains of all orientations side by side. In so low a symmetry the axes are the conductivity's principal ones, which are found anew at each doping and temperature.", "While one sign of carrier conducts, the coefficient depends on how the relaxation time changes with energy, and not on its length. The second set of values has scattering in proportion to the density of states, which in doped crystals missed measurements by more, nearly always falling short, and sometimes had the wrong sign.", "Doping only moves the Fermi level in the static crystal's bands, which is crude at 10²¹ per cm³. Phonon drag and polarons are left out, and whether the crystal can be so doped or so heated isn't calculated.", "The remaining notes are on the crystal's structure and ground state.", "Without spin–orbit coupling, the gap in r²SCAN of a compound of Pb, Bi or Po can be far wider than the real one, as it is in PbTe and Bi₂Te₃."], "caution": "Some of these results are doubtful; see the notes after them.", "structure": {"cell": {"a": 6.546, "b": 6.465, "c": 6.573, "beta": 113.89}, "sites": [["Ir", "4e", 0.2051, 0.0162, 0.2018], ["Bi", "4e", 0.3464, 0.6293, 0.1345], ["As", "4e", 0.1484, 0.139, 0.8288]], "relaxed_in": "r²SCAN", "starting_structure": "a calculated one from the Alexandria database"}, "values": {"net_doping_per_cm3": [1e+18, 1e+19, 1e+20, 1e+21], "seebeck_coefficient_microvolt_per_K": {"300 K": [207, 275, 124, 43], "600 K": [42, 125, 205, 88], "900 K": [3, 27, 173, 123]}, "seebeck_coefficient_with_scattering_by_density_of_states_microvolt_per_K": {"300 K": [139, 216, 58, -3], "600 K": [-51, 11, 108, 3], "900 K": [-72, -61, 38, 25]}, "seebeck_coefficient_by_axis_microvolt_per_K": {"best conducting": {"300 K": [299, 270, 112, 39], "600 K": [128, 196, 190, 82], "900 K": [-86, -65, 196, 118]}, "second": {"300 K": [96, 272, 130, 46], "600 K": [-65, 28, 208, 90], "900 K": [76, 99, 120, 125]}, "third": {"300 K": [99, 306, 161, 48], "600 K": [63, 132, 245, 94], "900 K": [55, 75, 204, 130]}}, "conductivity_over_relaxation_time_1e18_per_ohm_m_s": {"300 K": [0.17, 0.77, 7.1, 46], "600 K": [1.6, 1.8, 6.3, 41], "900 K": [4.7, 4.8, 6.6, 35]}, "conductivity_over_relaxation_time_by_axis_1e18_per_ohm_m_s": {"best conducting": {"300 K": [0.28, 1.4, 13, 63], "600 K": [2.1, 2.5, 10, 56], "900 K": [6.0, 5.9, 9.1, 48]}, "second": {"300 K": [0.16, 0.62, 5.8, 45], "600 K": [1.9, 1.9, 5.5, 39], "900 K": [5.6, 5.7, 6.6, 33]}, "third": {"300 K": [0.069, 0.26, 3.1, 31], "600 K": [0.85, 0.92, 3.4, 28], "900 K": [2.6, 2.7, 4.0, 24]}}, "undoped_seebeck_coefficient_microvolt_per_K": {"300 K": 64, "600 K": 31, "900 K": 1}, "undoped_seebeck_coefficient_with_scattering_by_density_of_states_microvolt_per_K": {"300 K": 5, "600 K": -58, "900 K": -73}, "undoped_seebeck_coefficient_by_axis_microvolt_per_K": {"best conducting": {"300 K": 182, "600 K": 118, "900 K": -88}, "second": {"300 K": -71, "600 K": -75, "900 K": 73}, "third": {"300 K": 0, "600 K": 56, "900 K": 53}}, "undoped_conductivity_over_relaxation_time_1e18_per_ohm_m_s": {"300 K": 0.14, "600 K": 1.6, "900 K": 4.8}, "undoped_conductivity_over_relaxation_time_by_axis_1e18_per_ohm_m_s": {"best conducting": {"300 K": 0.21, "600 K": 2.1, "900 K": 6.1}, "second": {"300 K": 0.15, "600 K": 1.9, "900 K": 5.5}, "third": {"300 K": 0.066, "600 K": 0.85, "900 K": 2.6}}, "undoped_carriers_of_each_sign_per_cm3": {"300 K": 1.1e+18, "600 K": 1.3e+19, "900 K": 4.4e+19}, "fermi_level_below_the_valence_band_top_eV": {"300 K": [-0.06, -0.01, 0.08, 0.26], "600 K": [-0.08, -0.07, 0.04, 0.23], "900 K": [-0.1, -0.09, -0.02, 0.2]}, "conductivity_mass_in_electron_masses": {"300 K": [0.37, 0.37, 0.39, 0.61], "600 K": [0.44, 0.44, 0.46, 0.69], "900 K": [0.57, 0.57, 0.59, 0.8]}, "seebeck_mass_in_electron_masses": {"300 K": [0.88, 0.89, 1.0, 1.5], "600 K": [1.1, 1.1, 1.2, 1.5], "900 K": [1.3, 1.3, 1.4, 1.6]}, "highest_power_factor_over_relaxation_time_1e10_W_per_m_K2_s": {"300 K": 12, "600 K": 35, "900 K": 54}, "doping_at_that_power_factor_per_cm3": {"300 K": 3e+20, "600 K": 4e+20, "900 K": 7e+20}, "seebeck_coefficient_at_that_power_factor_microvolt_per_K": {"300 K": 85, "600 K": 128, "900 K": 141}, "with_a_coefficient_of_at_least_100_microvolt_per_K": {"highest_power_factor_over_relaxation_time_1e10_W_per_m_K2_s": {"300 K": 12}, "doping_at_that_power_factor_per_cm3": {"300 K": 2e+20}, "seebeck_coefficient_at_that_power_factor_microvolt_per_K": {"300 K": 101}}, "gap_of_these_bands_eV": 0.16}, "ground_state": {"method": "r²SCAN", "program": "dft", "energy_above_hull_meV_per_atom": 0, "magnetic_order": "none"}, "notes_on_the_results": {"notes": ["The undoped crystal's own electrons and holes change the coefficient by 10 μV/K or more up to 10¹⁸ per cm³ at 300 K, up to 10²⁰ at 600 K and up to 10²⁰ at 900 K, and the second set's often at heavier doping and lower temperature too. Those values hang on the gap, and on giving electrons and holes the same relaxation time. r²SCAN usually makes a gap too narrow. HSE06 gives these bands a gap of 0.35 eV.", "The bands have a gap of 0.16 eV, against a gap of 0.19 eV without spin–orbit coupling.", "Within 0.3 eV of their top, the valence bands have maxima at a point near k = (0.6, 0, −0.28) (2 valleys), at a point near k = (0.38, 0.5, −0.58) (2 valleys, 0.09 eV lower), at the zone-boundary point k = (0.5, 0, 0) (one valley, 0.19 eV lower) and at a point near k = (0.37, 0.5, −0.62) (2 valleys, 0.27 eV lower). Here k is in the reciprocal axes of the conventional cell. Valleys with a barrier of under 15 meV between them count as one.", "The undoped values hang on the gap, and the coefficient above all on the assumption that electrons and holes have the same relaxation time. At 600 and 900 K the two sets disagree even in its sign, so the bands alone don't settle it.", "The highest power factor is sought among the dopings of 10¹⁷ to 10²¹ per cm³ that give the coefficient the carriers' own sign, and leave the Fermi level within 0.5 eV of the gap. At 300 K its coefficient is under 100 μV/K in size, so the carriers' own conduction of heat would leave a poor thermoelectric."]}, "run_times": {"this_property": ["r²SCAN+SOC single point with band energies, 6 runs (12 atoms, 72 k-points): from 36 s (bands at 28 k-points) to 93 s (bands at 135 k-points) on 16 vCPUs, summing to 6.7 min.", "BoltzTraP2, band interpolation and Boltzmann transport (12 atoms, 8 bands, 566 irreducible k-points): 18 s on 4 vCPUs (AMD EPYC).", "BoltzTraP2, band interpolation and search for valleys (12 atoms, 8 bands, 566 irreducible k-points): 15 s on 4 vCPUs (AMD EPYC).", "Together these used 1.8 vCPU-hours."]}}